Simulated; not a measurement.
{"formula": "Zr4N3S", "space_group": "P6_3/mmc", "property": "band gap", "method": {"name": "HSE06, without phonons or spin–orbit coupling", "program": "dft", "known_error": "In our tests HSE06 closed several narrow gaps, of up to 0.3 eV, and an optical one of 0.75 eV. A zero can also be false where the real crystal has a lower symmetry."}, "notes": ["The calculation keeps the crystal's symmetry, so it could miss a gap that needs orbitals or charges to order, or atoms to pair."], "structure": {"cell": {"a": 3.309, "c": 22.656}, "sites": [["Zr", "4e", 0, 0, 0.1693], ["Zr", "4f", "1/3", "2/3", 0.0595], ["N", "2a", 0, 0, 0], ["N", "4f", "1/3", "2/3", 0.6133], ["S", "2c", "1/3", "2/3", 0.25]], "relaxed_in": "r²SCAN", "starting_structure": "a calculated one from the Open Quantum Materials Database"}, "values": {"band_gap_eV": 0.0}, "ground_state": {"method": "r²SCAN", "program": "dft", "energy_above_hull_meV_per_atom": 63, "band_gap_eV": 0.0, "magnetic_order": "none"}, "run_times": {"this_property": ["HSE06 single point with band energies (16 atoms, 128 k-points, bands at 7 k-points): 50 s on 16 vCPUs (AMD EPYC)."]}}